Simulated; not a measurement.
{"formula": "GaS", "space_group": "P-6m2", "property": "point defect", "of": {"defect": "As on S's site", "site": ["S", "2i", "2/3", "1/3", 0.1475]}, "method": {"name": "DD-RSH-CAM supercell at one k-point, with the atoms held where r²SCAN+rVV10 left them after a search in PBEsol, and corrected for its size", "program": "VASP 6.6.1, with our DFT code for the band gap and the permittivities, and pydefect 0.10.1 for the correction", "known_error": "Four deep acceptors' levels were 0.4 to 1.2 eV deeper than measured."}, "notes": ["Only the nearest neighbours are listed, so longer bonds may be left out.", "The remaining notes are on the crystal's structure and ground state.", "The gap in r²SCAN+rVV10 is typically 20 to 30% too narrow, by our tests."], "caution": "Some of these results are doubtful; see the notes after them.", "structure": {"cell": {"a": 3.58, "c": 15.522}, "sites": [["Ga", "2g", 0, 0, 0.0785], ["Ga", "2h", "1/3", "2/3", 0.4215], ["S", "2g", 0, 0, 0.3525], ["S", "2i", "2/3", "1/3", 0.1475]], "relaxed_in": "r²SCAN+rVV10", "starting_structure": "a calculated one from the Alexandria database"}, "values": {"host_band_gap_eV": 2.77, "stable_charges": [0, -1], "further_charges_may_be_stable": true, "transition_levels": [{"charges": "0/-1", "above_valence_band_eV": 0.82, "below_conduction_band_eV": 1.95}]}, "ground_state": {"method": "r²SCAN+rVV10", "program": "our DFT code", "energy_above_hull_meV_per_atom": 0, "magnetic_order": "none"}, "notes_on_the_results": {"notes": ["Charges from +1 to −1 were calculated, in a supercell of 56 atoms whose images lie 9.5 Å apart. There, at one mean-value k-point, away from Γ, VASP relaxed ten defect structures with PBEsol, and then, with r²SCAN+rVV10, the best at each charge that the defect held. A relaxation stops, often at its first step in the second functional, once it is predicted to gain under 4 meV more in the first or 8 meV in the second, and that gain is counted. One that runs out of steps may have up to 50 meV left. The size correction (after Kumagai and Oba) uses a static permittivity of 5.4 to 9.5 by axis. Of two sites it is on the one that is lowest at a charge of −1, by 0.04 eV in PBEsol. Its other charges were started only there, and on another site its levels may differ.", "VASP then ran DD-RSH-CAM on three of the defect's structures and on the perfect cell, with the atoms held. Those are the states that were stable in r²SCAN or might become so, and the hybrid hasn't tested any other charge. The valence-band top is the perfect cell's highest level, moved by r²SCAN's step from its k-point to the true top, and the gap of 2.8 eV is DD-RSH-CAM's by our DFT code. DD-RSH-CAM's share of exact exchange falls from 100% at short range to 17% at long range, which is the inverse of the crystal's electronic permittivity, and is half way between at 0.4 Å.", "A charge of +1 isn't counted, since its last carriers may belong to the host, and stay near the defect only in so small a cell. But it may be a real state of the defect.", "As the Fermi level rises through the gap, the defect's charge seems to go from +1 to 0, then −1. (+1/0) isn't settled, and came out 0.02 eV above the valence-band top and 2.75 eV below the conduction-band bottom. (0/−1) lies 0.82 eV above the valence-band top and 1.95 eV below the conduction-band bottom.", "Counting from the valence-band top, the study from r²SCAN+rVV10's energies, in HSE06's gap of 2.4 eV, has (0/−1) at 0.50 eV. That puts (0/−1) 1.89 eV below HSE06's conduction-band bottom.", "At a charge of −1, it has 3 Ga at 2.39 Å, where S had 3 Ga at 2.33 Å, and lies 0.3 Å off the site. At a charge of 0, with one unpaired electron and 47% of the atoms' spin on one As, it has 3 Ga at 2.38 Å, where S had 3 Ga at 2.33 Å. At a charge of +1, it has 3 Ga at 2.37 Å, where S had 3 Ga at 2.33 Å."]}, "run_times": {"this_property": ["Our DFT code, r²SCAN DFPT permittivity and Born charges with their ground state (8 atoms, 128 k-points, further k-points of its own for the field's response): 19 s on 16 vCPUs (AMD EPYC).", "Our DFT code, RPA@r²SCAN dielectric matrix at one q-point with its ground state (8 atoms, 9 k-points, 719 empty bands, 150 eV screening cutoff): 38 s on 16 vCPUs (Intel Xeon).", "Our DFT code, DD-RSH-CAM single point (8 atoms, 98 k-points): 48 s on 16 vCPUs (Intel Xeon).", "Our DFT code, DD-RSH-CAM's screened stand-in single point with band energies (8 atoms, 98 k-points, bands at 3 k-points): 95 s on 16 vCPUs (Intel Xeon).", "Our DFT code, r²SCAN single point, 2 runs (8 atoms): 7 s (98 k-points) and 10 s (363 k-points) on 4 vCPUs (AMD EPYC).", "Our DFT code, r²SCAN single point with band energies, 2 runs (8 atoms, 98 k-points): 8 s (bands at 12 k-points) and 11 s (bands at 53 k-points) on 4 vCPUs (AMD EPYC).", "Our DFT code, HSE06 single point with band energies (8 atoms, 98 k-points, bands at 3 k-points): 39 s on 16 vCPUs (AMD EPYC).", "Our DFT code, r²SCAN single point with band energies (8 atoms, 128 k-points, bands at 4 k-points): 9 s on 4 vCPUs (Intel Xeon).", "Our DFT code, r²SCAN DFPT Γ-point phonons, permittivity and Born charges with their ground state (8 atoms, 128 k-points, further k-points of its own for the field's response): 27 s on 16 vCPUs (AMD EPYC).", "pydefect, finite-size charge corrections, 11 runs: 2 to 3 s each on 4 vCPUs, summing to 23 s.", "Its runs, timed or not, include those on the perfect crystal, and the semilocal search for the defect's structures."]}}